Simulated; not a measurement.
{"formula": "CsSCN", "space_group": "Pnma", "property": "sound speeds, the Debye temperature, and rough estimates of the thermal conductivity", "method": {"name": "Christoffel's equation for sound, starting from the crystal as relaxed in r²SCAN+D4", "program": "dft", "run_in": "r²SCAN+D4", "by_quantity": ["Debye temperature, longitudinal speed of sound, transverse speed of sound: r²SCAN+D4, from the elastic constants"], "in_general": "The elastic constants, from strained cells in the ground state's own method, give the speeds and the Debye temperature. Cahill's model gives the conductivity of a glass, and Slack's formula a rough one for the crystal, with no scattering calculated and the anharmonicity guessed from Poisson's ratio. In our test on 51 measured crystals, with r²SCAN's elastic constants, Slack's was typically off by a factor of 2.6, either way. The ground state's own program gives the stresses. Our own scripts fit the elastic constants to them, and apply the published formulas."}, "caution": "Some of these results are doubtful; see the notes after them.", "values": {"longitudinal_sound_speed_of_a_polycrystal_in_km/s": 2.66, "shear_sound_speed_of_a_polycrystal_in_km/s": 1.33, "Debye_mean_of_the_sound_speeds_in_km/s": 1.45, "highest_sound_speed_in_any_direction_in_km/s": 3.17, "lowest_sound_speed_in_any_direction_in_km/s": 0.96, "acoustic_impedance_of_a_polycrystal_in_MRayl": 8.1, "Debye_temperature_from_the_elastic_constants_in_K": 146, "least_lattice_thermal_conductivity_at_300_K_by_Cahill's_model_in_W/(m_K)": 0.33, "lattice_thermal_conductivity_at_300_K_by_Slack's_formula_in_W/(m_K)": 0.2}, "structure": {"cell": {"a": 7.986, "b": 6.252, "c": 8.382}, "sites": [["Cs", "4c", 0.1762, 0.25, 0.1087], ["C", "4c", 0.1719, 0.25, 0.5602], ["N", "4c", 0.2856, 0.25, 0.4704], ["S", "4c", 0.0185, 0.25, 0.6885]], "relaxed_in": "r²SCAN+D4", "starting_structure": "a calculated one from the Materials Project"}, "notes_on_the_results": {"notes": ["Sound, from the elastic constants by the DFT code's r²SCAN+D4: in a polycrystal 2.66 km/s lengthwise and 1.33 in shear, from a bulk modulus of 14.3 GPa, a shear modulus of 5.4 GPa and a density of 3.03 g/cm³. Its acoustic impedance is 8.1 MRayl.", "The three waves' speeds in km/s are 2.55, 1.74 and 1.09 along a; 2.89, 1.09 and 0.96 along b; 3.12, 1.74 and 0.96 along c. Over all directions they range from 0.96 to 3.17.", "Debye temperature: 146 K, from a mean speed of 1.45 km/s, which is over the single crystal's directions and weights the slowest waves most.", "Cahill's model gives 0.33 W/(m K) at 300 K for the conductivity that its lattice would have as a glass, which is roughly the least that it could have.", "Slack's formula gives 0.18 W/(m K) at 300 K, for 16 atoms in the primitive cell and a Grüneisen parameter of 2.00, which is only guessed from Poisson's ratio, 0.33. No scattering of phonons was calculated. That is under the value for a glass, so one of the two estimates has failed here.", "A scan of these strained cells with the program dftd4 found no sharp step in D4."]}, "run_times": {"this_calculation": ["r²SCAN+D4 relaxation in a fixed cell for the elastic constants, 7 runs (16 atoms, 48 k-points): from 7 s to 15 s (both of those: 4 steps) on 16 vCPUs, summing to 80 s.", "dftd4, D4 dispersion coefficients under strain (16 atoms): 1 s on 4 vCPUs (Intel Xeon).", "Together these used 21 vCPU-minutes."]}}